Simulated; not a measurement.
{"formula": "Mg2NiH4", "space_group": "C2/c", "property": "band gap under pressure", "method": {"name": "r²SCAN, from cells of slightly less and more volume with the shape and atoms relaxed, at 0 K", "program": "dft", "known_error": "In our tests of r²SCAN on nine mostly stiff crystals without moments, the gap's dE/d ln V was on average 1.0 eV from the measured one and its dE/dP 7 meV per GPa, though a soft crystal's error per GPa can be many times that."}, "notes": ["The remaining notes are on the crystal's structure and ground state.", "The gap in r²SCAN is typically 20 to 30% too narrow, by our tests."], "caution": "Some of these results are doubtful; see the notes after them.", "structure": {"cell": {"a": 14.259, "b": 6.349, "c": 6.426, "beta": 113.52}, "sites": [["Mg", "4e", 0, 0.025, 0.25], ["Mg", "4e", 0, 0.5275, 0.25], ["Mg", "8f", 0.236, 0.0129, 0.9207], ["Ni", "8f", 0.1202, 0.2301, 0.0822], ["H", "8f", 0.0116, 0.2921, 0.0554], ["H", "8f", 0.1235, 0.0106, 0.5771], ["H", "8f", 0.1385, 0.3146, 0.8776], ["H", "8f", 0.2093, 0.3059, 0.3025]], "relaxed_in": "r²SCAN", "starting_structure": "a calculated one from the Materials Project"}, "values": {"gap_slope_with_pressure_meV_per_GPa": null, "gap_slope_with_log_volume_eV": null, "least_direct_gap_slope_with_log_volume_eV": -0.29, "hydrostatic_bulk_modulus_GPa": 57.3}, "ground_state": {"method": "r²SCAN", "program": "dft", "energy_above_hull_meV_per_atom": 0, "band_gap_eV": 1.91, "magnetic_order": "none"}, "notes_on_the_results": {"notes": ["With 2% less and more volume (steps of 0.02 in ln V), and the shape and atoms relaxed, the pressure changes by +1.20 and −1.09 GPa, which is a bulk modulus of 57.3 GPa. Each 1% of volume changes a by 0.43%, b by 0.27% and c by 0.34%, and the angles too.", "The r²SCAN gap changes by −20 meV when squeezed and by −10 meV when stretched. Those make no single slope, as the bottom of the conduction bands moves to another k-point when squeezed. The squeezed side alone gives a dE/d ln V of 0.99 eV and the stretched side −0.48, and neither counts as a result.", "The least direct gap changes by +5 meV when squeezed and by −7 meV when stretched, so its dE/d ln V is −0.29 eV and its dE/dP is 5.0 meV per GPa.", "A slope of under 1 eV in the volume is within the method's error, so even its sign is unsure."]}, "run_times": {"this_property": ["r²SCAN relaxation in a fixed cell, 7 runs (28 atoms, 147 k-points): from 13 s (2 steps) to 29 s (5 steps) on 16 vCPUs (AMD EPYC), summing to 2.2 min.", "r²SCAN single point with band energies, 3 runs (28 atoms, bands at 61 k-points): from 8 s (32 k-points) to 14 s (36 k-points) on 16 vCPUs (AMD EPYC), summing to 31 s.", "Together these used 44 vCPU-minutes."]}}